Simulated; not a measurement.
{"formula": "C8H8Br2O6", "space_group": "P2_1/c", "property": "refractive index and optical absorption", "method": {"name": "r²SCAN+rVV10 by independent particles, moved to HSE06's gap, without excitons, local fields, phonons or spin–orbit coupling", "program": "dft", "known_error": "In our tests on three crystals of molecules or rare-gas atoms the refractive index was 6 to 9% too high, partly because their relaxed cells are denser than the measured ones."}, "notes": ["Local fields, which are strong in a molecule or a molecular ion, would lower the index most along its bonds, and can halve the birefringence, though they hardly changed a carbonate's.", "The onsets rest on HSE06's gap, which is too narrow in such crystals, and leave out excitons, which lower a real edge and so take back much of that error, or reverse it. In our two tests, that gap lay 0.3 and 0.4 eV above the measured edge of absorption.", "The remaining notes are on the crystal's structure and ground state.", "In a crystal of molecules, the gap in r²SCAN+rVV10 was typically 35 to 45% narrower than by G₀W₀ in our tests."], "caution": "The crystal's structure or ground state is in some doubt; see the notes after the results.", "structure": {"cell": {"a": 10.416, "b": 7.284, "c": 6.878, "beta": 94.88}, "sites": [["C", "4e", 0.0409, 0.1762, 0.4658], ["C", "4e", 0.0858, 0.6457, 0.9966], ["C", "4e", 0.129, 0.0321, 0.462], ["C", "4e", 0.2643, 0.0767, 0.4257], ["H", "4e", 0.0736, 0.1857, 0.9407], ["H", "4e", 0.3726, 0.2406, 0.2967], ["H", "4e", 0.4313, 0.6773, 0.1791], ["H", "4e", 0.4581, 0.664, 0.8309], ["O", "4e", 0.2769, 0.2282, 0.3267], ["O", "4e", 0.3561, 0.5198, 0.9847], ["O", "4e", 0.4964, 0.7698, 0.7722], ["Br", "4e", 0.1916, 0.6431, 0.4874]], "relaxed_in": "r²SCAN+rVV10", "starting_structure": "a measured one from the Crystallography Open Database"}, "values": {"refractive_index_at_long_wavelengths": 1.8, "electronic_permittivity": 3.24, "refractive_index_at_589_nm": 1.85, "refractive_index_at_589_nm_by_polarisation": {"nearly perpendicular to the ab plane": 1.59, "along b": 1.96, "at 7° from a": 1.98}, "birefringence_at_long_wavelengths": 0.343, "birefringence_at_589_nm": 0.394, "abbe_number": 18, "onset_of_direct_absorption_at_1_per_μm_eV": 3.69, "onset_above_band_gap_eV": 0.04, "onset_of_direct_absorption_at_10_per_μm_eV": 3.93, "direct_absorption_at_589_nm_per_μm": 0, "efficiency_of_an_ideal_solar_cell_0.5_μm_thick_by_direct_absorption_percent": 0.5}, "ground_state": {"method": "r²SCAN+rVV10", "program": "dft", "energy_above_hull_meV_per_atom": 161, "magnetic_order": "none"}, "notes_on_the_results": {"notes": ["Every transition is moved up by 0.73 eV, which makes the least direct gap 3.65 eV, as in HSE06. That is also its band gap.", "The transition across r²SCAN+rVV10's least direct gap, at Γ, is weak: its Kane energy 2|p|²/m is 0.17 eV, as a mean over polarisations. The first transition at that point whose mean Kane energy is 1 eV or more lies 0.30 eV higher.", "Some polarisation reaches 1 per μm at 3.65 eV, and at 3.96 eV all of them do, a spread of 0.31 eV. The first polarisation lies at 40° from a and the last at 19° from a, 59° apart.", "Up to 11 eV, the mean ε₂, smoothed by 0.1 eV, has 7 peaks, of which the lowest in energy and the most prominent are 2.7 at 4.0 eV, 4.4 at 5.0 eV, 2.2 at 6.2 eV and 3.3 at 9.4 eV.", "The remaining notes are on the crystal's structure and ground state.", "The crystal's relaxation moved far from the starting structure.", "Its volume ends 7% smaller than in the measured structure from which it began. The calculation leaves out thermal and zero-point expansion."]}, "run_times": {"this_property": ["HSE06 single point with band energies (48 atoms, 24 k-points, bands at 5 k-points): 21 s on 32 vCPUs (AMD EPYC).", "r²SCAN+rVV10 single point with independent-particle optics (48 atoms, 36 k-points, 18-point k-mesh for the optics, 212 bands, k·p interpolation between the k-points): 27 s on 16 vCPUs (AMD EPYC).", "r²SCAN+rVV10 single point with independent-particle optics (48 atoms, 36 k-points, 1 k-point for the optics, 69 empty bands): 22 s on 16 vCPUs (AMD EPYC).", "Together these used 24 vCPU-minutes."]}}